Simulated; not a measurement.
{"material": "amorphous GeMgO₃ on 4H-SiC", "family": "amorphous insulators on GaN and silicon carbide", "design": {"channel": "4H-SiC", "host": "Ge", "guest": "Mg", "share": 0.5, "nitrogen": 0}, "what": "one cell of amorphous GeMgO₃", "formula": "Mg24Ge24O72", "method": "Quenched from the melt with the learned potential PET-MAD, which also gave the vibrations, and relaxed with its cell in r²SCAN (our DFT code). The gap with vibrations is from one snapshot, so its difference from the gap at rest is noisy. A gap is at Γ. It passes over one filled level for every 20 anions, and up to as many empty ones that are spread over fewer than ten atoms. The optical permittivity is from r²SCAN in VASP.", "check_against_measurements": {"summary": "Barriers for holes were compared with 18 photoemission values from three groups, mostly of simple oxides on GaN. A change of insulator within one group's values was 0.63 eV off, against 1.03 eV for predicting no change, but among the metal oxides alone it was hardly better than predicting no change. Barriers for electrons failed the same check (1.6 eV off, no better than no change), and oxynitrides, the interface's own dipole and the other properties are unchecked.", "properties": {"barrier for holes": {"bar": "missed, with an error in a change of 0.63 eV, where 0.5 was allowed and predicting no change gives 1.03", "least_change_taken_as_resolved": "0.65 eV"}}, "failed": {"barrier for electrons": "an error in a change of 1.63 eV, against a bar of 0.50 and 1.60 for predicting no change"}}, "known_limit": "Against 12 measured cases on GaN and SiC, ten of this method's conduction edges were within about 0.8 eV, as often high as low. MgO's was about 3 eV too low, and that of an oxide of Al and Ti 1.5 eV too high. So a change in the barrier for electrons between insulators was no better than predicting none.", "caveats": ["By our own rule, a cell is partly crystallised if its cations' strongest Bragg peak is over half a perfect crystal's. Glassy ones have 0.15 to 0.4 of it, and some lie between.", "The hybrid's gaps of these glasses can miss those of real films by about 2 eV either way. Silica's is 9.9 eV against a measured 8.9 (Afanas'ev and Stesmans, 2000), and MgO's barriers on GaN are 2.3 eV for holes and 0.1 for electrons, against a measured 1.2 and 2.8 (Supardan and colleagues, 2019)."], "quench_ps": 14.7, "partly_crystallised": false, "density_g_cm3": 3.777, "optical_permittivity_zz": 2.846, "gap_ev": {"r2scan": 3.424, "hse06": 4.591, "dielectric_dependent_pbe0": 6.389, "dielectric_dependent_pbe0_with_vibrations": 6.042}, "cations": {"Ge": {"anions_around": 4.167, "median_bond_angstrom": 1.762}, "Mg": {"anions_around": 5.042, "median_bond_angstrom": 2.053}}, "largest_force_left_ev_angstrom": 0.033, "structure_from_learned_potential": {"lattice_angstrom": [[11.519, 0.0, 0.0], [0.0, 11.519, 0.0], [0.0, 0.0, 11.519]], "sites_fractional": [["Ge", 0.377, 0.4887, 0.649], ["O", 0.1559, 0.1808, 0.0288], ["Ge", 0.9472, 0.4019, 0.1229], ["O", 0.5901, 0.933, 0.3725], ["O", 0.0603, 0.7297, 0.0722], ["O", 0.6656, 0.5404, 0.8612], ["O", 0.4132, 0.5563, 0.5206], ["Ge", 0.4074, 0.211, 0.3338], ["O", 0.973, 0.3894, 0.974], ["Ge", 0.6849, 0.1978, 0.6285], ["O", 0.2902, 0.105, 0.7368], ["Mg", 0.5773, 0.1264, 0.8882], ["O", 0.0996, 0.5148, 0.6231], ["O", 0.9515, 0.8437, 0.8699], ["Mg", 0.445, 0.9152, 0.2575], ["O", 0.4656, 0.214, 0.4777], ["O", 0.844, 0.2914, 0.1513], ["O", 0.8353, 0.7797, 0.1533], ["O", 0.4738, 0.0043, 0.597], ["O", 0.1397, 0.2285, 0.5363], ["O", 0.8156, 0.1786, 0.7067], ["O", 0.6908, 0.1511, 0.0341], ["O", 0.9661, 0.0558, 0.5286], ["O", 0.0488, 0.1296, 0.3144], ["O", 0.5529, 0.3098, 0.9536], ["Ge", 0.924, 0.6749, 0.0926], ["Mg", 0.8877, 0.1837, 0.288], ["O", 0.6754, 0.4446, 0.393], ["Ge", 0.1394, 0.8436, 0.4413], ["Ge", 0.4117, 0.9784, 0.0347], ["Mg", 0.9277, 0.28, 0.8347], ["Mg", 0.1709, 0.8405, 0.1477], ["Mg", 0.5719, 0.8864, 0.6848], ["O", 0.253, 0.8279, 0.7458], ["O", 0.2669, 0.2363, 0.2856], ["O", 0.086, 0.3701, 0.1803], ["Mg", 0.1124, 0.7913, 0.9138], ["Mg", 0.4308, 0.2704, 0.0681], ["O", 0.4854, 0.5367, 0.2936], ["O", 0.0319, 0.1558, 0.7585], ["O", 0.9086, 0.4386, 0.7495], ["Ge", 0.2297, 0.4167, 0.2226], ["Ge", 0.6922, 0.8321, 0.4275], ["O", 0.192, 0.9914, 0.4602], ["Mg", 0.6817, 0.8261, 0.0858], ["O", 0.2618, 0.7559, 0.9994], ["O", 0.3119, 0.3512, 0.6309], ["O", 0.8465, 0.2606, 0.4254], ["Mg", 0.592, 0.4096, 0.2579], ["O", 0.7727, 0.9373, 0.9891], ["Ge", 0.9318, 0.0847, 0.6716], ["O", 0.3043, 0.9683, 0.1459], ["O", 0.6059, 0.6791, 0.1194], ["O", 0.1434, 0.3652, 0.8111], ["Ge", 0.2815, 0.6065, 0.0372], ["Ge", 0.8169, 0.0667, 0.0584], ["Mg", 0.88, 0.8292, 0.5699], ["Mg", 0.5805, 0.5621, 0.4713], ["Ge", 0.5324, 0.0502, 0.4652], ["Ge", 0.0928, 0.1089, 0.4568], ["O", 0.8946, 0.6674, 0.6681], ["O", 0.065, 0.9805, 0.114], ["Mg", 0.3769, 0.7384, 0.8571], ["Ge", 0.6029, 0.6138, 0.7389], ["Ge", 0.5331, 0.6731, 0.2506], ["O", 0.3002, 0.3711, 0.0941], ["O", 0.9266, 0.1133, 0.9585], ["O", 0.1826, 0.523, 0.9543], ["O", 0.0727, 0.6565, 0.8029], ["O", 0.6945, 0.8393, 0.5766], ["O", 0.7527, 0.7648, 0.8142], ["O", 0.3925, 0.9221, 0.8897], ["O", 0.531, 0.9142, 0.1043], ["O", 0.0865, 0.8416, 0.2997], ["O", 0.9064, 0.5415, 0.167], ["O", 0.4383, 0.1195, 0.9931], ["O", 0.8665, 0.9512, 0.7042], ["O", 0.7001, 0.3478, 0.6058], ["Mg", 0.5747, 0.5511, 0.0097], ["Mg", 0.8292, 0.4806, 0.8917], ["O", 0.839, 0.0407, 0.203], ["Mg", 0.4149, 0.1744, 0.6397], ["Mg", 0.176, 0.1108, 0.1962], ["Mg", 0.1817, 0.3898, 0.5095], ["O", 0.2381, 0.4574, 0.3682], ["O", 0.24, 0.7332, 0.4713], ["Mg", 0.1742, 0.7138, 0.6364], ["Mg", 0.9255, 0.8929, 0.2532], ["O", 0.6688, 0.5931, 0.6098], ["O", 0.4086, 0.7539, 0.2784], ["O", 0.7654, 0.3248, 0.894], ["O", 0.6318, 0.7012, 0.3703], ["O", 0.6509, 0.988, 0.8036], ["O", 0.4998, 0.2716, 0.23], ["O", 0.893, 0.487, 0.4975], ["O", 0.8384, 0.8513, 0.3982], ["O", 0.6729, 0.1046, 0.5104], ["Ge", 0.7832, 0.9135, 0.8332], ["Ge", 0.9058, 0.7097, 0.8181], ["O", 0.499, 0.4839, 0.7379], ["O", 0.5157, 0.7363, 0.7585], ["Mg", 0.6116, 0.3706, 0.7991], ["O", 0.2812, 0.5835, 0.7333], ["Ge", 0.1512, 0.5178, 0.7977], ["O", 0.2506, 0.5754, 0.1838], ["Ge", 0.7821, 0.3827, 0.4755], ["Ge", 0.2726, 0.9686, 0.7976], ["Mg", 0.1538, 0.3501, 0.9899], ["Ge", 0.6944, 0.3074, 0.0288], ["O", 0.5663, 0.2096, 0.7283], ["O", 0.6625, 0.4342, 0.106], ["O", 0.1491, 0.9692, 0.8927], ["O", 0.0486, 0.8122, 0.5596], ["O", 0.8808, 0.6266, 0.9481], ["Ge", 0.0725, 0.0631, 0.9879], ["Mg", 0.3239, 0.6158, 0.3722], ["O", 0.4178, 0.5974, 0.9709], ["Mg", 0.1761, 0.2341, 0.707], ["Ge", 0.9444, 0.5244, 0.6325], ["O", 0.4286, 0.0583, 0.3419]]}, "structure_after_r2scan": {"lattice_angstrom": [[11.664, 0.18, 0.448], [0.18, 11.639, -0.076], [0.448, -0.076, 11.284]], "sites_fractional": [["Ge", 0.368, 0.4863, 0.6591], ["O", 0.1564, 0.1824, 0.0218], ["Ge", 0.9409, 0.4154, 0.1606], ["O", 0.6307, 0.9057, 0.3497], ["O", 0.0363, 0.7435, 0.095], ["O", 0.6549, 0.5369, 0.8547], ["O", 0.4109, 0.5433, 0.5226], ["Ge", 0.4287, 0.1951, 0.312], ["O", 0.9455, 0.3916, 0.0066], ["Ge", 0.6944, 0.2056, 0.5915], ["O", 0.289, 0.1027, 0.7239], ["Mg", 0.5538, 0.1251, 0.851], ["O", 0.0888, 0.5386, 0.6417], ["O", 0.9311, 0.8511, 0.8922], ["Mg", 0.4398, 0.9065, 0.243], ["O", 0.4091, 0.2388, 0.4591], ["O", 0.8676, 0.3187, 0.2446], ["O", 0.8124, 0.7953, 0.1589], ["O", 0.4905, 0.991, 0.5807], ["O", 0.1603, 0.22, 0.5319], ["O", 0.7861, 0.156, 0.6961], ["O", 0.7104, 0.1866, 0.0994], ["O", 0.9748, 0.0582, 0.5268], ["O", 0.07, 0.1341, 0.3188], ["O", 0.5456, 0.2872, 0.9382], ["Ge", 0.9041, 0.6808, 0.112], ["Mg", 0.9014, 0.1787, 0.3265], ["O", 0.6868, 0.435, 0.3921], ["Ge", 0.1452, 0.8401, 0.4439], ["Ge", 0.4099, 0.9682, 0.0184], ["Mg", 0.941, 0.3051, 0.848], ["Mg", 0.1734, 0.8337, 0.1464], ["Mg", 0.5778, 0.8785, 0.6861], ["O", 0.2566, 0.828, 0.7242], ["O", 0.3107, 0.1913, 0.2288], ["O", 0.0927, 0.399, 0.1777], ["Mg", 0.0874, 0.8063, 0.9292], ["Mg", 0.4125, 0.2544, 0.0768], ["O", 0.5058, 0.5338, 0.2918], ["O", 0.0142, 0.1735, 0.7493], ["O", 0.9007, 0.4588, 0.7721], ["Ge", 0.2297, 0.4462, 0.2089], ["Ge", 0.721, 0.8038, 0.4174], ["O", 0.2059, 0.981, 0.4632], ["Mg", 0.6803, 0.8214, 0.0544], ["O", 0.2406, 0.7581, 0.9864], ["O", 0.3061, 0.3526, 0.6478], ["O", 0.8304, 0.2495, 0.4789], ["Mg", 0.6181, 0.4007, 0.2491], ["O", 0.7535, 0.9747, 0.9998], ["Ge", 0.9223, 0.0914, 0.6724], ["O", 0.305, 0.9521, 0.1413], ["O", 0.613, 0.6753, 0.1088], ["O", 0.1164, 0.3713, 0.8201], ["Ge", 0.2708, 0.6125, 0.0225], ["Ge", 0.8192, 0.0802, 0.0825], ["Mg", 0.8849, 0.8301, 0.5765], ["Mg", 0.5784, 0.55, 0.4663], ["Ge", 0.5664, 0.013, 0.4454], ["Ge", 0.1108, 0.1015, 0.4592], ["O", 0.8792, 0.6796, 0.6874], ["O", 0.0757, 0.9761, 0.105], ["Mg", 0.3626, 0.7407, 0.8373], ["Ge", 0.5932, 0.6031, 0.7328], ["Ge", 0.5541, 0.6701, 0.2529], ["O", 0.3035, 0.3851, 0.0817], ["O", 0.9293, 0.1229, 0.9742], ["O", 0.1706, 0.5254, 0.9585], ["O", 0.055, 0.6678, 0.8257], ["O", 0.7053, 0.8412, 0.5684], ["O", 0.7384, 0.7808, 0.8612], ["O", 0.3807, 0.9189, 0.8728], ["O", 0.5235, 0.898, 0.0809], ["O", 0.0964, 0.852, 0.3038], ["O", 0.8945, 0.5576, 0.1989], ["O", 0.4344, 0.1094, 0.9845], ["O", 0.8728, 0.953, 0.7146], ["O", 0.692, 0.3596, 0.6166], ["Mg", 0.5592, 0.5561, 0.0066], ["Mg", 0.8032, 0.4805, 0.925], ["O", 0.8584, 0.0462, 0.2215], ["Mg", 0.4197, 0.1597, 0.6152], ["Mg", 0.1868, 0.0954, 0.1856], ["Mg", 0.2681, 0.3365, 0.4777], ["O", 0.2614, 0.4496, 0.3545], ["O", 0.2386, 0.7236, 0.467], ["Mg", 0.1672, 0.7096, 0.6376], ["Mg", 0.9378, 0.8888, 0.2437], ["O", 0.6669, 0.5899, 0.598], ["O", 0.4298, 0.7513, 0.2953], ["O", 0.7645, 0.3159, 0.8801], ["O", 0.6529, 0.6802, 0.3678], ["O", 0.6411, 0.9828, 0.8046], ["O", 0.5165, 0.2762, 0.216], ["O", 0.8979, 0.4888, 0.51], ["O", 0.8671, 0.8211, 0.3964], ["O", 0.6563, 0.128, 0.464], ["Ge", 0.7768, 0.928, 0.8456], ["Ge", 0.8912, 0.7157, 0.8427], ["O", 0.4906, 0.4812, 0.7389], ["O", 0.514, 0.7321, 0.7504], ["Mg", 0.6118, 0.3628, 0.78], ["O", 0.2687, 0.5854, 0.7419], ["Ge", 0.1292, 0.5254, 0.8031], ["O", 0.249, 0.5977, 0.1787], ["Ge", 0.786, 0.3957, 0.4884], ["Ge", 0.2661, 0.9664, 0.7803], ["Mg", 0.1452, 0.355, 0.9994], ["Ge", 0.6746, 0.298, 0.008], ["O", 0.5604, 0.2052, 0.6946], ["O", 0.667, 0.434, 0.0789], ["O", 0.1336, 0.9744, 0.8715], ["O", 0.0506, 0.8146, 0.5679], ["O", 0.8631, 0.6273, 0.9702], ["Ge", 0.0719, 0.0692, 0.9859], ["Mg", 0.3388, 0.6103, 0.3761], ["O", 0.4103, 0.6075, 0.9588], ["Mg", 0.1717, 0.2416, 0.7058], ["Ge", 0.9364, 0.5372, 0.6476], ["O", 0.4723, 0.0482, 0.3313]]}, "run_times": ["r²SCAN and HSE06 on the channel's crystal in our DFT code (8 atoms): 8 s on 16 vCPUs (Intel Xeon).", "melt, quench and vibrations of the glass with PET-MAD, 6 runs (120 atoms): 2,277 to 2,876 s each on 4 vCPUs (AMD EPYC).", "r²SCAN relaxation of the glass in our DFT code, 6 runs (120 atoms): 166 to 656 s each on 16 vCPUs (AMD EPYC, Intel Xeon).", "levels of the glass in our DFT code, once with HSE06 and twice with dielectric-dependent PBE0, 6 runs (120 atoms): 335 to 704 s each on 16 vCPUs (AMD EPYC).", "melt and quench of the insulator on the channel with PET-MAD, 10 runs (290 atoms): 1,160 to 1,553 s each on 16 vCPUs (AMD EPYC).", "r²SCAN relaxation of the stack in our DFT code, 10 runs (386 atoms): 234 to 552 s each on 16 vCPUs (Intel Xeon)."]}